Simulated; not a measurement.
{"formula": "Sc3ZrRu2", "space_group": "P4/mmm", "property": "optical response and colour of a metal", "method": {"name": "r²SCAN", "program": "dft", "known_error": "In our tests on 21 metals, its reflectance near 633 nm missed the measured one by 4 percentage points in the median, but by 19 to 28 in copper, TiN and AuAl₂, and in an earlier test by 38 in VN."}, "notes": ["The spectrum is that of independent particles, without local fields or spin–orbit coupling. The free electrons' damping isn't calculated, but taken as 0.1 eV. The transitions between bands are smeared by 0.1 eV, and their lifetimes, which would smooth peaks and dips, are left out.", "A reflectance is a flat surface's at normal incidence, and the colour is that of its mirror reflection in daylight. They and ε are means over polarisations. The film is free-standing and has that mean ε, and the sunlight is AM1.5G. The sphere is far smaller than the wavelength, and a value for a range is a mean over photon energy. The dip is the lowest clear local minimum from 390 to 750 nm, and its place is only rough.", "The lowest plasmon is taken as the first energy at which ε₁ rises through zero with an ε₂ under 2, or under 5 if that zero is sharp. The strongest peak of energy loss can lie far higher. Over 8 eV ε₁ often grazes zero, so the plasmon can be many eV wide, and another zero could have counted. Its energy hasn't been tested against measurement."], "structure": {"cell": {"a": 3.216, "c": 10.963}, "sites": [["Sc", "1a", 0, 0, 0], ["Sc", "2g", 0, 0, 0.283], ["Zr", "1d", 0.5, 0.5, 0.5], ["Ru", "2h", 0.5, 0.5, 0.1492]], "relaxed_in": "r²SCAN", "starting_structure": "a calculated one from the Alexandria database"}, "values": {"unscreened_plasma_energy_of_free_electrons_eV": 4.51, "least_unscreened_plasma_energy_over_polarisations_eV": 3.21, "polarisation_of_plasmon_and_onset": "across c", "lowest_plasmon_eV": 12.49, "interband_onset_eV": null, "reflectance_percent": {"450 nm": 45, "550 nm": 49, "633 nm": 54, "650 nm": 53}, "permittivity_at_633_nm": {"ε1": -0.6, "ε2": 19}, "dip_in_reflectance": {"wavelength_nm": 400, "reflectance_percent": 43}, "interband_ε2": {"0.5 eV": 57, "0.75 eV": 33, "1 eV": 29, "1.25 eV": 30, "1.5 eV": 21, "2 eV": 18, "3 eV": 13, "5 eV": 11}, "plasmonic_quality_−ε1/ε2_at_633_nm": 0.03, "colour_CIELAB": {"L*": 76, "a*": 2, "b*": 4, "C*": 5}, "sunlight_absorbed_by_an_opaque_piece_percent": 42, "daylight_through_a_10_nm_film_percent": 28, "width_of_hyperbolic_range_eV": 0.0, "absorption_of_a_small_sphere_in_water_um2_per_um3": {"400 to 700 nm": 16, "700 to 1350 nm": 6.2}, "mean_interband_ε2_from_800_to_2500_nm": 32}, "ground_state": {"method": "r²SCAN", "program": "dft", "energy_above_hull_meV_per_atom": 96, "magnetic_order": "none"}, "notes_on_the_results": {"notes": ["The free electrons' plasma energy is 4.51 eV (5.0 across c and 3.2 along c). The plasmon is given for light polarised across c, where the crystal conducts best. That polarisation's ε₁ first rises through zero at 1.65 eV, but with an ε₂ of 15 that is too damped to count as a plasmon. The lowest zero that is sharp, or has little loss, is the plasmon at 12.49 eV.", "Up to 8 eV, the mean ε₂ of the transitions between bands has a local peak of 17 at 4.0 eV. For light polarised across c, the ε₂ of the transitions between bands is already over 1 at 0.3 eV, the lowest energy that is looked at, so no onset is given. A clear window, in which it stays under 1 just above the plasmon, is looked for only where the plasmon lies under 5 eV.", "At 633 nm, by axis, ε is 0.38 + 21i across c and −2.6 + 14i along c. Depending on the polarisation, it reflects 54% across c and 52% along c, a contrast of 3 points by the unrounded values.", "The absorption of a small sphere of it in water has no strong, clear peak between 0.5 and 5 eV, but rises to 47 μm² per μm³ by 5 eV. The sphere's plasmon needs ε₁ near −3.5 and a small ε₂.", "From 2.21 eV to 2.61 eV, ε₁ is negative for one polarisation and positive for another, and that is the widest of several such stretches. But to count as hyperbolic it has to be larger in size than ε₂ in both, and no such range is 0.05 eV wide. Within that stretch it comes nearest at 2.44 eV, where ε is 3.7 + 14i across c and −3.4 + 13i along c."]}, "run_times": {"this_property": ["r²SCAN single point with independent-particle optics (6 atoms, 512 k-points, 128-point k-mesh for the optics, 104 bands, k·p interpolation between the k-points): 38 s on 4 vCPUs (AMD EPYC)."]}}